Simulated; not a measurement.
{"formula": "TeSe2", "space_group": "R-3m", "property": "band gap", "method": {"name": "HSE06, without phonons or spin–orbit coupling, but for the values that name the coupling", "program": "dft"}, "notes": ["The change that spin–orbit coupling makes to the gap is from HSE06 made self-consistent with it.", "The gap with the coupling is the one to compare with measurement.", "In our tests on 16 gaps under 4 eV, HSE06 with the coupling was 0.2 eV narrower than measured on average, and it can be 1 eV narrower in an ionic crystal.", "The remaining notes are on the crystal's structure and ground state.", "The ground state's two gaps alone don't show whether spin–orbit coupling has inverted the bands."], "caution": "Some of these results are doubtful; see the notes after them.", "structure": {"cell": {"a": 3.937, "c": 37.108}, "sites": [["Te", "3a", 0, 0, 0], ["Te", "3b", 0, 0, 0.5], ["Se", "6c", 0, 0, 0.1217], ["Se", "6c", 0, 0, 0.2884]], "relaxed_in": "r²SCAN+rVV10", "starting_structure": "a calculated one from the Alexandria database"}, "values": {"band_gap_eV": 0.38, "gap_type": "direct", "valence_top_at": "Γ", "conduction_bottom_at": "Γ", "least_direct_gap_eV": 0.38, "band_gap_with_spin_orbit_eV": 0.2, "least_direct_gap_with_spin_orbit_eV": 0.2}, "ground_state": {"method": "r²SCAN+rVV10", "program": "dft", "energy_above_hull_meV_per_atom": 14, "band_gap_eV": 0.19, "band_gap_with_spin_orbit_eV": 0.05, "magnetic_order": "none"}, "notes_on_the_results": {"notes": ["In so narrow a gap the coupling may have inverted the bands, which this calculation doesn't check.", "The remaining notes are on the crystal's structure and ground state.", "The crystal's relaxation began in space group C2/m with 6 atoms in the primitive cell, and ended within 0.03 Å of the higher symmetry of space group R-3m.", "The crystal lies 14 meV per atom above another structure of this formula, one from the Materials Project in space group C2, whose strongest bonds, judged by their lengths, form chains."], "on_the_method": {"known_error": "In our tests on 27 semiconductors to which it gave under 1 eV, HSE06 missed the measured gap by 0.2 eV on average."}}, "run_times": {"this_property": ["HSE06 single point with band energies, 6 runs (6 atoms): from 15 s (98 k-points, bands at 3 k-points) to 26 s (98 k-points, bands at 5 k-points) on 16 vCPUs (AMD EPYC), summing to 1.9 min.", "HSE06+SOC single point (6 atoms, 72 k-points): 98 s on 16 vCPUs (AMD EPYC).", "HSE06+SOC single point with band energies, 2 runs (6 atoms, 72 k-points, bands at 5 k-points): 2.7 to 2.9 min each on 16 vCPUs (AMD EPYC).", "Together these used 2.4 vCPU-hours."]}}